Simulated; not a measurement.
{"formula": "C6H2F4", "space_group": "P2_1/c", "property": "electric field gradients and quadrupole couplings", "method": {"name": "r²SCAN+rVV10", "program": "dft", "known_error": "In our tests on 74 crystals, 83 quadrupole couplings of various elements lay typically 10% from the measured ones, and within 25% four times in five, though small ones can be far off."}, "notes": ["The gradients are for atoms at rest. Vzz is the tensor's principal value of largest size. A coupling is the size of eQVzz/h, for the isotope's tabulated quadrupole moment Q (Stone, IAEA, INDC(NDS)-0833, 2021). A site's number counts its element's sites in the structure's order.", "Our tests had no ²H. Where water or a CH₃, NH₃ or NH₄ group turns, a measured coupling is an average, and can be far smaller.", "The remaining notes are on the crystal's structure and ground state.", "In a crystal of molecules, the gap in r²SCAN+rVV10 was typically 35 to 45% narrower than by G₀W₀ in our tests."], "structure": {"cell": {"a": 4.431, "b": 9.899, "c": 6.029, "beta": 106.06}, "sites": [["C", "4e", 0.0967, 0.1317, 0.0095], ["C", "4e", 0.1826, 0.5966, 0.6486], ["C", "4e", 0.2781, 0.0366, 0.1564], ["H", "4e", 0.3229, 0.6714, 0.7624], ["F", "4e", 0.1965, 0.2397, 0.5215], ["F", "4e", 0.4496, 0.575, 0.1963]], "relaxed_in": "r²SCAN+rVV10", "starting_structure": "a measured one from the Crystallography Open Database"}, "values": {"sites": {"C1": {"Vzz_1e21_V_per_m2": 4.24, "asymmetry": 0.66}, "C2": {"Vzz_1e21_V_per_m2": 1.77, "asymmetry": 0.3}, "C3": {"Vzz_1e21_V_per_m2": 4.1, "asymmetry": 0.69}, "H": {"Vzz_1e21_V_per_m2": 2.86, "asymmetry": 0.07, "Vzz_axis": "towards a neighbouring C", "isotope": "2H", "quadrupole_coupling_size_MHz": 0.198, "highest_NQR_line_MHz": 0.152}, "F1": {"Vzz_1e21_V_per_m2": 28.1, "asymmetry": 0.13}, "F2": {"Vzz_1e21_V_per_m2": 28.4, "asymmetry": 0.13}}}, "ground_state": {"method": "r²SCAN+rVV10", "program": "dft", "energy_above_hull_meV_per_atom": 319, "magnetic_order": "none"}, "notes_on_the_results": {"notes": ["Among the atoms of H, Vzz lies along 2 different directions.", "The remaining notes are on the crystal's structure and ground state.", "Its volume ends 8% smaller than in the measured structure from which it began. The calculation leaves out thermal and zero-point expansion."]}, "run_times": {"this_property": ["r²SCAN+rVV10 single point with electric field gradients (24 atoms, 140 k-points): 8 s on 16 vCPUs (AMD EPYC)."]}}